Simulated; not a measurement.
{"formula": "C10H10LiNO3", "space_group": "C2", "property": "one free layer's structure and bands, and the energy to peel it off the crystal", "method": {"name": "r²SCAN+rVV10, with HSE06 for the gap that is marked so", "program": "dft", "known_error": "In our tests its exfoliation energies lay within the wide scatter of measurements for three crystals and 35% under the one measurement for a fourth, the gaps of 11 monolayers were on average a fifth narrower than tunnelling spectra give on a substrate (which itself narrows them), and the ionisation energies of three dichalcogenides were within 0.15 eV of the usual values on a substrate, so that with the narrow gaps their affinities came out 0.4 to 0.6 eV too large, while wide-gap BN's ionisation energy was 1.5 eV too small. Those tests were all without HSE06."}, "notes": ["Here k is in the reciprocal vectors of the layer's cell.", "The layer's values leave out spin–orbit coupling.", "The shortest contact between the crystal's layers is H–H.", "The layer was relaxed with about 14 Å of vacuum between its images, keeping its symmetry, and wasn't tested for distortions or unstable vibrations. Its cell is converged to about 0.3% by its stress, with any steps made between relaxations in fixed cells.", "The space group and the ground state are the bulk crystal's, as are the sizes of the errors in the later notes, though their warnings about the method hold for the layer too.", "The remaining notes are on the crystal's structure and ground state.", "The gap in r²SCAN+rVV10 is typically 20 to 30% too narrow, by our tests."], "caution": "Some of these results are doubtful; see the notes after them.", "values": {"exfoliation_energy_meV_per_Å2": 11.7, "exfoliation_energy_meV_per_atom": 8, "layer_band_gap_eV": 2.38, "layer_gap_is_direct": null, "layer_least_direct_gap_eV": 2.41, "layer_least_direct_gap_at": "k = (0, 0.5)", "layer_band_gap_hse06_eV": 3.07, "layer_ionisation_energy_eV": 4.74, "layer_electron_affinity_eV": 2.37, "layer_magnetic_order": "none", "layer_thickness_between_outermost_nuclei_Å": 13.53, "layer_strain_when_freed_percent": {"least": -2.1, "greatest": 0.9}, "layer_spacing_in_the_crystal_Å": 12.5, "shortest_contact_between_layers_Å": 2.31}, "structure": {"free_layer": {"layer_group_in_its_standard_setting": "c211", "cell": {"a": 5.091, "b": 7.476, "gamma": 109.91}, "columns": ["element", "x", "y", "height_Å"], "atoms": [["Li", 0.1943, 0.3754, -0.138], ["Li", 0.8189, 0.6246, 0.138], ["C", 0.2276, 0.4169, -5.735], ["C", 0.9724, 0.2923, -5.334], ["C", 0.4431, 0.4836, -4.783], ["C", 0.9236, 0.2308, -3.995], ["C", 0.6571, 0.1026, -3.627], ["C", 0.4034, 0.4272, -3.468], ["C", 0.1291, 0.8139, -3.088], ["C", 0.1427, 0.2986, -3.01], ["C", 0.3303, 0.902, -1.958], ["C", 0.3892, 0.7505, -1.077], ["C", 0.6387, 0.2495, 1.077], ["C", 0.4284, 0.098, 1.958], ["C", 0.8441, 0.7014, 3.01], ["C", 0.3152, 0.1861, 3.088], ["C", 0.9761, 0.5728, 3.468], ["C", 0.5545, 0.8974, 3.627], ["C", 0.6929, 0.7692, 3.995], ["C", 0.9596, 0.5164, 4.783], ["C", 0.6801, 0.7077, 5.334], ["C", 0.8107, 0.5831, 5.735], ["O", 0.1041, 0.2433, -1.795], ["O", 0.6366, 0.7595, -0.935], ["O", 0.1778, 0.6284, -0.556], ["O", 0.5494, 0.3716, 0.556], ["O", 0.8771, 0.2405, 0.935], ["O", 0.8608, 0.7567, 1.795], ["N", 0.5949, 0.0371, -2.42], ["N", 0.5578, 0.9629, 2.42], ["H", 0.2628, 0.4633, -6.765], ["H", 0.8023, 0.2396, -6.046], ["H", 0.6458, 0.581, -5.092], ["H", 0.4959, 0.0554, -4.388], ["H", 0.2158, 0.7348, -3.775], ["H", 0.0743, 0.922, -3.64], ["H", 0.5694, 0.4773, -2.736], ["H", 0.9385, 0.7175, -2.649], ["H", 0.7603, 0.0863, -1.756], ["H", 0.2335, 0.9806, -1.312], ["H", 0.2529, 0.0194, 1.312], ["H", 0.674, 0.9137, 1.756], ["H", 0.221, 0.2825, 2.649], ["H", 0.092, 0.5227, 2.736], ["H", 0.1522, 0.078, 3.64], ["H", 0.4809, 0.2652, 3.775], ["H", 0.4405, 0.9446, 4.388], ["H", 0.0648, 0.419, 5.092], ["H", 0.5627, 0.7604, 6.046], ["H", 0.7996, 0.5367, 6.765]], "relaxed_in": "r²SCAN+rVV10"}, "bulk_crystal": {"cell": {"a": 14.362, "b": 5.045, "c": 13.557, "beta": 112.73}, "sites": [["Li", "4c", 0.1913, 0.0058, 0.01], ["C", "4c", 0.0045, 0.2224, 0.7492], ["C", "4c", 0.0043, 0.3752, 0.1583], ["C", "4c", 0.0959, 0.5121, 0.9105], ["C", "4c", 0.127, 0.7083, 0.626], ["C", "4c", 0.1297, 0.524, 0.549], ["C", "4c", 0.154, 0.6041, 0.2873], ["C", "4c", 0.1943, 0.6949, 0.7305], ["C", "4c", 0.2018, 0.3278, 0.5792], ["C", "4c", 0.2271, 0.8093, 0.3145], ["C", "4c", 0.2297, 0.9953, 0.2347], ["O", "4c", 0.0952, 0.7571, 0.9217], ["O", "4c", 0.166, 0.9824, 0.138], ["O", "4c", 0.1716, 0.3619, 0.9506], ["N", "4c", 0.0844, 0.5733, 0.1921], ["H", "4c", 0.0219, 0.2341, 0.1064], ["H", "4c", 0.0239, 0.3532, 0.6958], ["H", "4c", 0.0637, 0.0756, 0.7824], ["H", "4c", 0.0652, 0.1162, 0.2963], ["H", "4c", 0.0709, 0.8655, 0.6022], ["H", "4c", 0.075, 0.5366, 0.4675], ["H", "4c", 0.0871, 0.7145, 0.1378], ["H", "4c", 0.1556, 0.4659, 0.3493], ["H", "4c", 0.1926, 0.8372, 0.7898], ["H", "4c", 0.2055, 0.1828, 0.5214]], "relaxed_in": "r²SCAN+rVV10", "starting_structure": "a measured one from the Crystallography Open Database"}}, "ground_state": {"method": "r²SCAN+rVV10", "program": "dft", "energy_above_hull_meV_per_atom": 158, "magnetic_order": "none"}, "notes_on_the_results": {"notes": ["The layer's gap comes out indirect, with its valence top at Γ and its conduction bottom at k = (0, 0.5), but by under 0.1 eV, too little for the method to settle.", "In HSE06, by the DFT code, at the same positions and without spin–orbit coupling, the layer's gap is 3.07 eV, direct or nearly so. The crystal's gap in HSE06 is 2.97 eV."]}, "run_times": {"this_property": ["r²SCAN+rVV10 single point, 13 runs (50 atoms): from 14 s to 23 s (both of those: 45 k-points) on 16 vCPUs (AMD EPYC), summing to 3.6 min.", "r²SCAN+rVV10 relaxation in a fixed cell, 9 runs (50 atoms): from 22 s (15 k-points, cell with vacuum, 5 steps) to 77 s (15 k-points, cell with vacuum, 19 steps) on 16 vCPUs (AMD EPYC), summing to 7.1 min.", "r²SCAN+rVV10 single point with band energies, 2 runs (50 atoms, 15 k-points, cell with vacuum): 29 s (bands at 20 k-points) and 40 s (bands at 39 k-points) on 16 vCPUs (AMD EPYC).", "HSE06 single point with band energies (50 atoms, 12 k-points, bands at 1 k-point, cell with vacuum): 50 s on 32 vCPUs (AMD EPYC).", "HSE06 single point with band energies (50 atoms, 25 k-points, bands at 4 k-points): 53 s on 16 vCPUs (AMD EPYC).", "Together these used 3.8 vCPU-hours."]}}